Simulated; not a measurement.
{"material": "amorphous SiO₂/largely crystalline HfO₂ with an oxide layer of 50% Mg and 50% U", "family": "dipole layers between amorphous silica and largely crystalline hafnia", "design": {"dopant": "U", "codopant": "Mg", "share": 50}, "added_cations_1e14_per_cm2": {"Mg": 3.63, "U": 3.63}, "method": "Learned potentials made this structure. NEP89 quenched the two films, and PET-MAD relaxed them, and then, with every mass set to 25 u, melted the middle of the stack at 5000 K, held it at 3200 K for 4.5 ps, cooled it to 1400 K in 9 ps and then to 100 K, and relaxed it. r²SCAN at 500 eV (PAW, Γ point, dipole correction) then relaxed it for up to 12 steps, towards 0.12 eV/Å. Atoms tagged 0 stayed where the potentials put them, and those tagged 2 moved as one body. The undoped stacks' and crystalline oxides' values were calculated beforehand in the DFT code, with the same PAW files. A threshold shift is the vacuum step of a blank, which is the same stack with a layer of HfO₂, less this stack's.", "check_against_measurements": "This method missed its check: for six elements, differences between mean shifts were 0.32 V off, where 0.25 was allowed and predicting no change gives 0.44. That supports a large change's direction, and not its size. The other quantities are unchecked. No measured shift was compared for U.", "limits": "There is no silicon channel, gate metal or fixed charge, and the layer was put at the interface by hand. The potentials have no explicit long-range electrostatics. PET-MAD's energies favour large dipoles more than r²SCAN's do, so it probably exaggerates differences between layers. The slab's free faces can set its gap. The melt's height is fixed by an assumed volume for each oxide, which the added thickness mostly repeats.", "note": "This is one small glass. Its step scatters from glass to glass by 0.6 to 1.2 V, depending on the layer, so only the mean of many is a prediction. A state's shares are as the DFT code divides it among the atoms, and another division would give other shares.", "zero_of_the_shifts": "The blank only adds HfO₂ to HfO₂, which should shift nothing, yet its vacuum step lies 0.26 ± 0.05 V from that of the stack with no layer, for an unknown cause. So the zero of these shifts is unsure by about that much, and those from the blank were mostly more negative than the measured ones.", "threshold_shift_of_all_cells_V": {"mean": -0.366, "standard_error": 0.068, "cells": 126, "mean_from_the_stack_with_no_layer": -0.092}, "r2SCAN": {"vacuum_step_hafnia_less_silica_eV": 0.843, "slab_gap_eV": 0.436, "highest_filled_state_shares": {"Si": 0.0, "O": 0.96, "Hf": 0.04, "Mg": 0.0, "U": 0.0}, "lowest_empty_state_shares": {"Si": 0.0, "O": 0.09, "Hf": 0.0, "Mg": 0.0, "U": 0.91}, "threshold_shift_V": -2.865, "largest_force_left_eV_per_angstrom": 0.101, "dopants": {"Mg": {"effective_coordination_number": 4.11, "oxygen_bond_angstrom": 2.007, "share_of_its_oxygens_on_Si": 0.56, "share_of_its_oxygens_on_Hf": 0.31}, "U": {"effective_coordination_number": 4.13, "oxygen_bond_angstrom": 1.981, "share_of_its_oxygens_on_Si": 0.12, "share_of_its_oxygens_on_Hf": 0.56}}, "Si_O_Si_bridges": 42, "oxygens_on_one_Si": 12, "O_O_bonds": 0}, "structure_from_the_learned_potentials": {"cell_angstrom": [10.5, 10.5, 29.0], "elements": "Si O Si O Si O Si Si O O O Si O Si O O O Si O O O O Si O Si O O O O Si O O O O O O Si Si Si Si Si O O O O O Si O O O O O O O O O Si O O O Si Si O O O Si O Si O O Si Si O O Hf Hf O O Hf O Hf O O O O Hf Hf O Hf O Hf O O Hf O O O O O Hf O Hf O O O O Hf O O O O Hf O O Hf O O Hf Hf O O Hf O Hf Hf O Hf O O O Hf O O O Hf O O O O O O Hf Hf O Mg U O O O U O O O O Mg O O U O O U O O Mg Mg O O O", "tags": "010100001111110111111101100110010010111010000111100000100001010011010010121221122121122112221112211121211111221211112211122212121221221222121222111111111111111111111111", "positions_angstrom": [[3.743, 9.258, 7.137], [5.401, 3.247, 10.969], [0.996, 9.025, 6.296], [3.679, 7.841, 11.85], [5.669, 6.847, 7.303], [3.729, 0.395, 7.35], [1.188, 6.043, 5.976], [9.689, 3.949, 5.745], [7.87, 9.578, 12.692], [1.917, 6.562, 19.287], [5.222, 5.672, 11.848], [8.711, 1.285, 9.188], [1.742, 10.268, 10.1], [2.066, 7.561, 11.765], [6.398, 7.084, 8.728], [6.08, 7.882, 12.904], [9.883, 0.627, 17.756], [4.76, 6.969, 12.704], [0.274, 4.59, 9.81], [8.751, 0.178, 10.363], [8.786, 3.108, 14.601], [9.736, 3.709, 12.172], [3.985, 4.706, 6.097], [10.294, 0.234, 12.527], [10.237, 3.268, 10.718], [5.349, 4.508, 5.172], [6.988, 3.467, 7.005], [8.965, 2.728, 9.891], [0.69, 3.206, 16.341], [10.188, 5.199, 8.41], [9.614, 4.097, 7.372], [3.484, 1.72, 10.586], [8.946, 6.193, 8.695], [3.477, 3.138, 6.336], [4.025, 6.369, 14.046], [4.702, 2.614, 8.418], [8.458, 3.131, 13.056], [7.656, 7.934, 12.381], [4.166, 3.034, 9.874], [4.295, 1.884, 7.033], [6.286, 4.538, 11.449], [2.595, 9.152, 5.988], [4.532, 5.652, 7.348], [8.241, 4.316, 5.039], [0.747, 9.041, 7.906], [3.258, 4.286, 9.728], [0.879, 4.824, 16.107], [7.793, 7.68, 10.758], [1.579, 7.623, 10.133], [8.18, 1.117, 6.001], [0.695, 7.567, 5.629], [9.844, 1.242, 8.01], [0.072, 10.287, 5.807], [0.232, 5.026, 5.158], [0.937, 2.21, 10.742], [2.716, 5.594, 5.572], [6.854, 4.629, 5.854], [5.634, 1.477, 6.221], [7.288, 1.22, 8.412], [0.476, 5.437, 14.671], [9.772, 1.103, 6.359], [8.807, 0.27, 12.014], [5.046, 8.304, 6.8], [3.22, 8.6, 8.53], [7.246, 5.104, 10.285], [7.628, 6.54, 9.629], [6.85, 6.189, 6.364], [1.772, 8.948, 9.177], [0.929, 5.877, 7.587], [10.278, 2.436, 5.561], [2.056, 1.065, 11.039], [7.044, 1.832, 6.916], [2.985, 9.402, 14.798], [3.009, 3.061, 21.948], [1.115, 10.036, 13.929], [1.76, 6.553, 23.534], [5.863, 4.808, 23.958], [2.81, 0.097, 17.572], [10.128, 10.082, 19.501], [0.613, 4.804, 23.961], [1.76, 3.056, 23.534], [4.866, 3.584, 14.888], [8.258, 3.055, 21.949], [3.88, 7.142, 17.231], [7.133, 4.03, 12.72], [9.672, 8.304, 22.43], [7.01, 3.056, 23.535], [0.056, 8.585, 17.943], [5.105, 3.086, 19.446], [0.616, 8.304, 23.955], [4.422, 8.308, 22.43], [5.537, 10.057, 22.145], [6.822, 4.242, 19.8], [7.505, 6.069, 20.048], [8.471, 7.886, 15.933], [0.615, 1.306, 23.957], [8.257, 6.559, 21.948], [6.001, 6.928, 19.04], [5.086, 9.704, 18.2], [7.056, 7.657, 17.316], [3.056, 4.809, 23.906], [8.515, 2.998, 19.659], [0.286, 6.552, 22.145], [2.918, 3.553, 13.037], [4.331, 1.346, 20.286], [0.263, 5.681, 17.269], [3.408, 10.156, 19.738], [9.718, 8.213, 20.315], [0.288, 3.056, 22.144], [3.007, 10.055, 21.947], [5.822, 8.473, 15.751], [9.673, 4.804, 22.431], [8.445, 6.625, 18.415], [4.043, 8.33, 20.266], [6.525, 0.6, 17.586], [5.246, 0.393, 15.905], [8.307, 1.309, 23.906], [1.759, 10.054, 23.532], [9.594, 9.517, 16.435], [5.434, 0.912, 13.338], [1.861, 5.983, 11.97], [9.673, 1.306, 22.431], [5.865, 1.306, 23.96], [7.009, 6.557, 23.533], [9.424, 2.084, 16.214], [3.057, 8.306, 23.905], [3.854, 6.501, 19.371], [3.057, 1.308, 23.9], [4.324, 4.8, 20.342], [8.304, 4.807, 23.903], [4.422, 4.807, 22.431], [9.378, 4.915, 20.198], [8.308, 8.306, 23.906], [8.257, 10.058, 21.949], [0.018, 6.801, 18.926], [5.536, 3.056, 22.146], [3.008, 6.556, 21.948], [5.866, 8.309, 23.957], [0.248, 8.613, 15.037], [0.284, 10.055, 22.145], [2.869, 1.7, 15.21], [4.425, 1.306, 22.429], [7.011, 10.056, 23.535], [5.536, 6.558, 22.143], [9.719, 6.974, 14.651], [4.053, 9.278, 16.423], [4.484, 4.58, 17.878], [0.089, 0.609, 15.319], [8.616, 6.967, 13.122], [2.762, 2.25, 17.008], [9.547, 1.38, 20.31], [4.827, 2.078, 17.681], [2.483, 2.816, 18.689], [2.557, 4.758, 15.902], [2.027, 5.555, 10.09], [6.845, 1.799, 19.203], [1.497, 10.28, 19.748], [4.17, 2.24, 13.349], [7.726, 9.468, 17.975], [8.704, 3.124, 17.718], [4.595, 5.384, 16.036], [7.881, 0.573, 15.908], [2.4, 0.776, 12.598], [6.601, 10.164, 14.543], [2.19, 5.281, 13.718], [8.083, 1.644, 12.485], [6.423, 5.866, 16.253], [1.198, 8.516, 12.614]]}, "structure_after_r2SCAN": {"cell_angstrom": [10.5, 10.5, 29.0], "elements": "Si O Si O Si O Si Si O O O Si O Si O O O Si O O O O Si O Si O O O O Si O O O O O O Si Si Si Si Si O O O O O Si O O O O O O O O O Si O O O Si Si O O O Si O Si O O Si Si O O Hf Hf O O Hf O Hf O O O O Hf Hf O Hf O Hf O O Hf O O O O O Hf O Hf O O O O Hf O O O O Hf O O Hf O O Hf Hf O O Hf O Hf Hf O Hf O O O Hf O O O Hf O O O O O O Hf Hf O Mg U O O O U O O O O Mg O O U O O U O O Mg Mg O O O", "tags": "010100001111110111111101100110010010111010000111100000100001010011010010121221122121122112221112211121211111221211112211122212121221221222121222111111111111111111111111", "positions_angstrom": [[3.743, 9.258, 7.137], [5.393, 3.248, 10.962], [0.996, 9.025, 6.296], [3.692, 7.825, 11.774], [5.669, 6.847, 7.303], [3.729, 0.395, 7.35], [1.188, 6.043, 5.976], [9.689, 3.949, 5.745], [7.875, 9.566, 12.674], [1.844, 6.522, 19.171], [5.224, 5.654, 11.856], [8.71, 1.282, 9.188], [1.746, 10.269, 10.086], [2.074, 7.558, 11.74], [6.398, 7.084, 8.728], [6.073, 7.884, 12.87], [9.821, 0.606, 17.712], [4.753, 6.974, 12.672], [0.275, 4.579, 9.8], [8.761, 0.168, 10.351], [8.791, 3.097, 14.582], [9.741, 3.702, 12.159], [3.985, 4.706, 6.097], [10.3, 0.22, 12.511], [10.233, 3.26, 10.707], [5.349, 4.508, 5.172], [6.988, 3.467, 7.005], [8.958, 2.73, 9.878], [0.692, 3.202, 16.338], [10.188, 5.199, 8.41], [9.614, 4.097, 7.372], [3.475, 1.727, 10.578], [8.946, 6.193, 8.695], [3.477, 3.138, 6.336], [3.984, 6.408, 14.008], [4.702, 2.614, 8.418], [8.465, 3.116, 13.041], [7.654, 7.926, 12.366], [4.16, 3.034, 9.873], [4.295, 1.884, 7.033], [6.29, 4.53, 11.443], [2.595, 9.152, 5.988], [4.532, 5.652, 7.348], [8.241, 4.316, 5.039], [0.747, 9.041, 7.906], [3.254, 4.285, 9.702], [0.809, 4.823, 16.073], [7.799, 7.683, 10.743], [1.569, 7.613, 10.111], [8.18, 1.117, 6.001], [0.695, 7.567, 5.629], [9.844, 1.242, 8.01], [0.072, 10.287, 5.807], [0.232, 5.026, 5.158], [0.929, 2.199, 10.721], [2.716, 5.594, 5.572], [6.854, 4.629, 5.854], [5.634, 1.477, 6.221], [7.288, 1.22, 8.412], [0.409, 5.395, 14.62], [9.772, 1.103, 6.359], [8.813, 0.257, 12.002], [5.046, 8.304, 6.8], [3.22, 8.6, 8.53], [7.236, 5.099, 10.27], [7.629, 6.536, 9.628], [6.85, 6.189, 6.364], [1.77, 8.944, 9.178], [0.929, 5.877, 7.587], [10.278, 2.436, 5.561], [2.05, 1.063, 11.032], [7.044, 1.832, 6.916], [2.998, 9.425, 14.759], [2.935, 3.064, 21.887], [1.119, 10.024, 13.934], [1.686, 6.556, 23.474], [5.789, 4.81, 23.897], [2.779, 0.203, 17.518], [10.016, 10.061, 19.47], [0.539, 4.806, 23.9], [1.686, 3.058, 23.474], [4.779, 3.584, 14.846], [8.184, 3.057, 21.888], [3.825, 7.16, 17.229], [7.139, 4.012, 12.702], [9.598, 8.306, 22.369], [6.936, 3.058, 23.474], [-0.047, 8.542, 17.907], [5.057, 3.078, 19.461], [0.542, 8.306, 23.894], [4.348, 8.31, 22.369], [5.463, 10.06, 22.084], [6.76, 4.257, 19.748], [7.424, 6.081, 20.002], [8.365, 7.953, 15.855], [0.541, 1.308, 23.896], [8.183, 6.561, 21.887], [5.917, 6.935, 18.986], [5.051, 9.732, 18.154], [7.003, 7.69, 17.315], [2.982, 4.811, 23.846], [8.451, 2.998, 19.638], [0.212, 6.554, 22.084], [2.871, 3.549, 12.977], [4.249, 1.351, 20.23], [0.145, 5.682, 17.203], [3.301, 10.172, 19.746], [9.619, 8.183, 20.258], [0.214, 3.058, 22.083], [2.933, 10.057, 21.886], [5.697, 8.432, 15.685], [9.599, 4.806, 22.37], [8.354, 6.622, 18.334], [3.965, 8.348, 20.207], [6.549, 0.65, 17.584], [5.276, 0.39, 15.877], [8.233, 1.312, 23.845], [1.685, 10.056, 23.471], [9.58, 9.499, 16.394], [5.402, 0.947, 13.329], [1.866, 5.983, 11.954], [9.599, 1.309, 22.37], [5.791, 1.308, 23.899], [6.935, 6.559, 23.472], [9.42, 2.059, 16.202], [2.983, 8.308, 23.844], [3.763, 6.526, 19.396], [2.983, 1.31, 23.839], [4.257, 4.796, 20.267], [8.23, 4.809, 23.842], [4.348, 4.809, 22.37], [9.316, 4.948, 20.107], [8.234, 8.309, 23.846], [8.183, 10.06, 21.888], [-0.074, 6.755, 18.92], [5.462, 3.059, 22.085], [2.934, 6.559, 21.887], [5.792, 8.311, 23.896], [0.241, 8.575, 14.994], [0.21, 10.057, 22.084], [2.887, 1.698, 15.149], [4.351, 1.308, 22.368], [6.937, 10.058, 23.475], [5.462, 6.56, 22.082], [9.655, 6.951, 14.666], [4.018, 9.346, 16.418], [4.442, 4.559, 17.756], [0.1, 0.593, 15.296], [8.599, 6.937, 13.098], [2.839, 2.342, 16.934], [9.497, 1.386, 20.242], [4.848, 2.094, 17.65], [2.504, 2.894, 18.608], [2.502, 4.821, 15.863], [2.023, 5.549, 10.086], [6.785, 1.778, 19.256], [1.402, 10.211, 19.646], [4.148, 2.276, 13.324], [7.674, 9.482, 17.983], [8.57, 3.033, 17.669], [4.536, 5.493, 16.022], [7.875, 0.558, 15.874], [2.404, 0.779, 12.585], [6.605, 10.134, 14.537], [2.142, 5.28, 13.708], [8.087, 1.634, 12.461], [6.376, 5.872, 16.204], [1.231, 8.537, 12.576]]}, "run_times": ["melt and quench of 2 cells with the learned potential PET-MAD, 64 runs (168 atoms): 2,465 to 4,937 s each on 4 vCPUs (AMD EPYC, Intel Xeon).", "r²SCAN relaxation, 128 runs (168 atoms): 427 to 2,432 s each on 16 vCPUs (AMD EPYC, Intel Xeon).", "HSE06 single point, 4 runs (168 atoms): 837 to 1,033 s each on 16 vCPUs (AMD EPYC)."]}